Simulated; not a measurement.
{"formula": "Ta2O5", "space_group": "Cm", "property": "spontaneous polarisation and its reversal", "method": {"name": "r²SCAN, by the Berry phase along a path from a relaxed non-polar structure, at 0 K", "program": "The DFT code, with our own scripts for that structure, the path, the branch and the barrier", "known_error": "In our tests on 22 ferroelectric phases, the polarisation at 0 K was typically 28% from the one measured at finite temperature and usually too high, by half or more in all five with barriers under 5 meV per atom. At worst it was 6.6 times the measured one in SrBi₂Ta₂O₉ and 3.5 times in Sn₂P₂S₆, or 1.9 and 2.3 times other published values, which we took up only after seeing those misses. No measurement tests the barrier or the field."}, "notes": ["The polarisation is the change from the reference, a non-polar structure halfway to the reversed crystal, on the one branch that the Berry phase follows over 6 points of a path from there to the crystal, which are interpolated and not relaxed. It is the charge that this route carries, and one that moves other atoms, or turns whole molecules, can give another size or the opposite sign.", "The components add as vectors along the cell's oblique axes, and so aren't projections.", "The reference was relaxed with its symmetry held, and is given with its own axes, origin and order of sites.", "The reference is the top of the path. Another route could be easier.", "The ideal field comes from the path's steepest slope of the energy against the polarisation, with the whole crystal turning over at once. Real crystals switch at far lower fields, by moving the walls between domains, if they don't break down first.", "Of four far references that were found, DFT was given only the two that a learned potential, PET-OMat, chose after relaxing each itself. No value here is the potential's.", "The values leave out spin–orbit coupling.", "The remaining notes are on the crystal's structure and ground state.", "In a wide-gap oxide of Ti, V, Nb, Ta, Mo or W, the gap in r²SCAN is typically 0 to 15% below the measured edge of absorption, by our tests."], "caution": "Some of these results are doubtful; see the notes after them.", "structure": {"cell": {"a": 12.646, "b": 6.989, "c": 7.149, "beta": 121.84}, "sites": [["Ta", "2a", 0, 0, 0], ["Ta", "2a", 0.0483, 0, 0.5536], ["Ta", "2a", 0.4796, 0, 0.4523], ["Ta", "2a", 0.5438, 0, 0.0457], ["Ta", "4b", 0.2739, 0.2641, 0.0405], ["O", "2a", 0.0739, 0, 0.3191], ["O", "2a", 0.3158, 0, 0.161], ["O", "2a", 0.5091, 0, 0.7393], ["O", "2a", 0.5946, 0, 0.3662], ["O", "2a", 0.7285, 0, 0.1449], ["O", "2a", 0.8262, 0, 0.9457], ["O", "2a", 0.9562, 0, 0.7042], ["O", "4b", 0.1249, 0.208, 0.0603], ["O", "4b", 0.165, 0.1949, 0.737], ["O", "4b", 0.4238, 0.2005, 0.9943], ["O", "4b", 0.4255, 0.269, 0.3751]], "relaxed_in": "r²SCAN", "starting_structure": "a calculated one from the Materials Project"}, "values": {"spontaneous_polarisation_μC_per_cm2": 36.2, "switching_barrier_upper_bound_meV_per_atom": 43.7, "polar_well_depth_upper_bound_meV_per_atom": 43.7, "ideal_switching_field_upper_bound_MV_per_cm": 38.0, "its_components_along_the_axes_μC_per_cm2": {"a": -37.0, "c": -37.5}, "quanta_between_branches_μC_per_cm2": {"a": 75.5, "c": 42.7}, "shifts_along_the_polarisation_Å": {"Ta1": 0.04, "Ta2": 0.04, "Ta3": 0.54, "Ta4": 0.29, "Ta5": 0.09, "O1": -0.22, "O2": -0.58, "O3": 0.28, "O4": 0.21, "O5": 0.31, "O6": -0.2, "O7": 0.0, "O8": 0.14, "O9": -0.16, "O10": 0.14, "O11": -0.02}, "reference_band_gap_eV": 2.9, "reference_energy_above_the_crystal_meV_per_atom": 43.7, "reference_structure": {"space_group": "C2/m", "cell": {"a": 12.565, "b": 6.874, "c": 7.308, "beta": 122.81}, "sites": [["Ta", "4g", 0, 0.2651, 0], ["Ta", "4i", 0.2399, 0, 0.4789], ["Ta", "4i", 0.2825, 0, 0.0401], ["O", "2a", 0, 0, 0], ["O", "4i", 0.243, 0, 0.7383], ["O", "4i", 0.3324, 0, 0.3395], ["O", "4i", 0.4718, 0, 0.137], ["O", "8j", 0.1352, 0.2169, 0.3309], ["O", "8j", 0.1499, 0.2092, 0.9663]]}}, "ground_state": {"method": "r²SCAN", "program": "dft", "energy_above_hull_meV_per_atom": 56, "magnetic_order": "none"}, "notes_on_the_results": {"notes": ["The shifts of the crystal's sites run from the reference to the crystal, and are measured from the mean of the O atoms. The largest shift in any direction is 0.69 Å, of O.", "The path has a gap at every point that was calculated.", "The search went on to far references, which take a large shear, or a shift of over 1.2 Å for some atom or 0.56 Å as a root mean square. Their paths' values are printed only for comparison, since a real crystal may well not switch by so long a route.", "A far one, in space group P-1, lies 152 meV per atom above the crystal. Its unrelaxed path's barrier is 858 meV per atom, and it carries 31.9 μC/cm².", "A far one, in space group Immm, lies 152 meV per atom above the crystal. It gives no firm polarisation, since on the way to it the gap closes, or falls under 0.15 eV, in r²SCAN (whose gaps are usually too narrow). Followed across the little gap that is left, its path gives a polarisation of 106 μC/cm² along [0.27 0 −1] and a barrier of at most 1148 meV per atom, which are too unsure to be given as values.", "The remaining notes are on the crystal's structure and ground state.", "The crystal lies 56 meV per atom above another structure of this formula, one built by analogy with a form of Nb₂O₅, in space group C2/c.", "Another structure of this formula, one from the Materials Project in space group C2/m, lies 42 meV per atom below the crystal."]}, "run_times": {"this_property": ["r²SCAN relaxation, 6 runs (21 atoms): from 7 s (36 k-points, 2 steps) to 23 s (48 k-points, 14 steps) on 16 vCPUs (AMD EPYC), summing to 83 s.", "r²SCAN single point, 2 runs (21 atoms): 11 s (144 k-points) and 11 s (150 k-points) on 16 vCPUs (AMD EPYC).", "r²SCAN single point with band energies, 6 runs (21 atoms): from 6 s (36 k-points, bands at 32 k-points) to 16 s (36 k-points, bands at 143 k-points) on 16 vCPUs (AMD EPYC), summing to 74 s.", "r²SCAN single point with band energies (21 atoms, 36 k-points, bands at 5 k-points): 21 s on 4 vCPUs (AMD EPYC).", "r²SCAN single point with Berry-phase polarisation, 25 runs (21 atoms, 4×4×4 k-mesh): 51 s to 1.7 min each on 4 vCPUs (AMD EPYC), summing to 32 min.", "r²SCAN single point with Berry-phase polarisation, 11 runs (21 atoms, 150 k-points): 61 s to 2.1 min each on 16 vCPUs (AMD EPYC), summing to 14 min.", "The learned potential PET-OMat, screening of polarisation-switching paths (21 atoms, 4 paths): 55 s on 4 vCPUs (AMD EPYC).", "Together these used 6.7 vCPU-hours."]}}